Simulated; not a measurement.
{"formula": "Y2Ti2O7", "space_group": "Fd-3m", "property": "the electronic and static permittivities, Born charges and optical vibrations at Γ", "method": {"name": "the dielectric response, starting from the crystal as relaxed in revPBE", "program": "our DFT code", "run_in": "revPBE", "as_run": ["Our DFT code calculated the response to a field and the vibrations at Γ by perturbation theory in revPBE, for the relaxed crystal."], "by_quantity": ["birefringence: revPBE, of the electrons alone, at long wavelengths; in size", "refractive index: revPBE, of the electrons alone, at long wavelengths"], "in_general": "Perturbation theory gives the electronic permittivity and, except in most magnets, the Born charges. Where it can't take the ground state's functional, another stands in. Harmonic vibrations give the ions' part. Against measurements, r²SCAN's electronic permittivity was typically 5% off (HSE06's 2%), at worst 31% high or 66% low, and the top frequency 3%. Across 120 crystals, r²SCAN's static permittivity was typically 4% off below 20, and 21% above. Our DFT code gives the electrons' response and force constants. A repeat uses VASP. Our own scripts take slopes where runs give only forces or Berry phases, impose symmetry and sum rules, find the modes, and apply Gonze and Lee's formulas."}, "notes": ["Our DFT code calculated the response to a field and the vibrations at Γ by perturbation theory in revPBE, for the relaxed crystal."], "caution": "Some of these results are doubtful; see the notes after them.", "values": {"electronic_permittivity": 5.93, "static_permittivity": null, "refractive_index": 2.436, "birefringence": 0, "lowest_optical_vibration_at_Γ_in_cm⁻¹": -95, "highest_vibration_at_Γ_without_the_longitudinal_shift_in_cm⁻¹": 737, "highest_vibration_at_Γ_with_the_longitudinal_shift_in_cm⁻¹": 737}, "structure": {"origin_choice": 2, "cell": {"a": 10.217}, "sites": [["Y", "16c", 0, 0, 0], ["Ti", "16d", 0.5, 0.5, 0.5], ["O", "8a", 0.125, 0.125, 0.125], ["O", "48f", 0.4205, 0.125, 0.125]], "relaxed_in": "revPBE", "starting_structure": "a measured one from the Crystallography Open Database"}, "notes_on_the_results": {"notes": ["Electronic permittivity ε∞, with the ions held: 5.93. Well below the gap and above the vibrations, the mean gives a refractive index of 2.436.", "Born charges in e, as means over directions: Y +3.97, Ti +6.65, O1 −2.69, O2 −3.09 (principal values −4.96, −2.45 and −1.85).", "The static permittivity is too unsure to count as a result. A vibration at Γ is imaginary, at 95i cm⁻¹, so in revPBE the crystal would distort, unless zero-point motion or heat holds it. The ions' response holds only at a minimum. Moving the atoms along the vibration at 95i cm⁻¹ would lower the space group to I4_1md, R3m or Ima2, or further, depending on how its components are combined. From the electrons and the real vibrations alone, the static permittivity would be 97.5.", "Optical vibrations at Γ, without the longitudinal shift, run from 95i to 737 cm⁻¹, and number 63. Other imaginary ones lie at 87i and 35i cm⁻¹. The lowest one's kinetic energy is 73% Ti and 22% O, and the highest one's 100% O. With the field that a long polar wave brings, the polar vibrations reach 683 cm⁻¹ at most, so the highest frequency is still the 737 of one that isn't polar.", "By site, the lowest vibration's kinetic energy is 73% Ti and 21% O2."], "on_the_method": {"caveats": ["The static permittivity is too unsure to count as a result. A vibration at Γ is imaginary, at 95i cm⁻¹, so in revPBE the crystal would distort, unless zero-point motion or heat holds it.", "Other imaginary ones lie at 87i and 35i cm⁻¹."]}}, "run_times": {"this_calculation": ["Our DFT code, revPBE DFPT Γ-point phonons, permittivity and Born charges with their ground state (22 atoms, 4×4×4 k-mesh, 6×6×6 k-mesh for the field's response in a reduced basis): 2.3 min on 16 vCPUs (Intel Xeon)."]}}